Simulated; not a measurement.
{"formula": "Cd5(BO3)3F", "space_group": "Cm", "property": "band gap under pressure", "method": {"name": "r²SCAN, from cells of slightly less and more volume with the shape and atoms relaxed, at 0 K", "program": "dft", "known_error": "In our tests of r²SCAN on nine mostly stiff crystals without moments, the gap's dE/d ln V was on average 1.0 eV from the measured one and its dE/dP 7 meV per GPa, though a soft crystal's error per GPa can be many times that."}, "notes": ["The remaining notes are on the crystal's structure and ground state.", "The gap of an oxide of Zn, Cd, In or tetravalent Sn in r²SCAN is often half the real one."], "structure": {"cell": {"a": 8.039, "b": 15.888, "c": 3.431, "beta": 99.59}, "sites": [["Cd", "2a", 0, 0, 0], ["Cd", "4b", 0.1076, 0.3813, 0.2874], ["Cd", "4b", 0.2296, 0.1765, 0.6274], ["B", "2a", 0.3512, 0, 0.6775], ["B", "4b", 0.4106, 0.3032, 0.0453], ["O", "2a", 0.1794, 0, 0.5796], ["O", "4b", 0.0497, 0.1448, 0.0613], ["O", "4b", 0.2552, 0.3263, 0.8391], ["O", "4b", 0.4215, 0.2273, 0.2394], ["O", "4b", 0.4373, 0.0753, 0.7259], ["F", "2a", 0.7947, 0, 0.395]], "relaxed_in": "r²SCAN", "starting_structure": "a measured one from the Crystallography Open Database"}, "values": {"gap_slope_with_pressure_meV_per_GPa": 36.6, "gap_slope_with_log_volume_eV": -4.03, "least_direct_gap_slope_with_log_volume_eV": -3.11, "hydrostatic_bulk_modulus_GPa": 110}, "ground_state": {"method": "r²SCAN", "program": "dft", "energy_above_hull_meV_per_atom": 1, "band_gap_eV": 2.26, "magnetic_order": "none"}, "notes_on_the_results": {"notes": ["With 2% less and more volume (steps of 0.02 in ln V), and the shape and atoms relaxed, the pressure changes by +2.31 and −2.09 GPa, which is a bulk modulus of 110 GPa. Each 1% of volume changes a by 0.28%, b by 0.44% and c by 0.32%, and the angles too.", "The r²SCAN gap changes by +78 meV when squeezed and by −84 meV when stretched, so dE/d ln V is −4.03 eV and dE/dP is 36.6 meV per GPa.", "The least direct gap changes by +61 meV when squeezed and by −63 meV when stretched, so its dE/d ln V is −3.11 eV and its dE/dP is 28.2 meV per GPa."]}, "run_times": {"this_property": ["r²SCAN relaxation in a fixed cell, 9 runs (18 atoms, 192 k-points): from 23 s (4 steps) to 50 s (5 steps) on 16 vCPUs (AMD EPYC), summing to 5.6 min.", "r²SCAN single point with band energies, 3 runs (18 atoms, 48 k-points, bands at 53 k-points): 8 to 17 s each on 16 vCPUs (AMD EPYC), summing to 36 s.", "Together these used 99 vCPU-minutes."]}}